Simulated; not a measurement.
{"formula": "TaO(AsO4)", "space_group": "Pnma", "property": "lattice thermal conductivity", "of": {"temperature_K": 300}, "method": {"name": "harmonic phonons by finite displacements in r²SCAN", "program": "Our DFT code for the forces and phonopy 4.13 for the interpolation, with our own scripts for the force constants and sums", "known_error": "In our tests of r²SCAN, 11 of 136 crystals with a measured structure had an imaginary mode, and in 7 crystals whose lowest mode was at 20i to 73i cm⁻¹, VASP's lay within 9 cm⁻¹ of it."}, "notes": ["Wavevectors q are in the reciprocal axes of the conventional cell.", "The values leave out spin–orbit coupling.", "The remaining notes are on the crystal's structure and ground state.", "In a wide-gap oxide of Ti, V, Nb, Ta, Mo or W, the gap in r²SCAN is typically 0 to 15% below the measured edge of absorption, by our tests."], "caution": "Some of these results are doubtful; see the notes after them.", "structure": {"cell": {"a": 11.662, "b": 5.508, "c": 6.874}, "sites": [["Ta", "4c", 0.0589, 0.25, 0.161], ["As", "4c", 0.346, 0.25, 0.9723], ["O", "4a", 0, 0, 0], ["O", "4c", 0.2049, 0.25, 0.0183], ["O", "4c", 0.4142, 0.25, 0.1866], ["O", "8d", 0.1229, 0.0008, 0.3483]], "relaxed_in": "r²SCAN", "starting_structure": "a calculated one from the Materials Project"}, "values": {"conductivity_W_per_m_K": null}, "ground_state": {"method": "r²SCAN", "program": "our DFT code", "energy_above_hull_meV_per_atom": 9, "magnetic_order": "none"}, "notes_on_the_results": {"notes": ["No conductivity was calculated, since the Boltzmann equation needs every phonon to be real.", "There are imaginary modes at 4 of the 8 wavevectors that were calculated. The lowest calculated mode is 72i cm⁻¹ at q = (1/2, 0, 1/2). It has 95% of its kinetic energy on O. O moves furthest. So the crystal would distort at 0 K, unless zero-point motion prevents it. Heat can make such a structure stable, which harmonic phonons can't show.", "The remaining notes are on the crystal's structure and ground state.", "The crystal lies 9 meV per atom above another structure of this formula, one from our own calculations in space group Cmc2_1."]}, "run_times": {"this_property": ["Our DFT code, r²SCAN single point (28 atoms, 32 k-points): 31 s on 4 vCPUs (AMD EPYC).", "Our DFT code, r²SCAN single point, 112 runs: from 10 s (28 atoms, 32 k-points) to 30 s (56 atoms, 16 k-points) on 16 vCPUs (AMD EPYC), summing to 36 min.", "Our DFT code, r²SCAN DFPT permittivity and Born charges with their ground state (28 atoms, 24 k-points, further k-points of its own for the field's response): 41 s on 16 vCPUs (AMD EPYC).", "phonopy, phonon spectrum and thermal properties from given force constants (28 atoms): 6 s on 4 vCPUs (AMD EPYC).", "phonopy, phonon density of states from given force constants (28 atoms): 3 s on 4 vCPUs (AMD EPYC).", "Together these used 9.8 vCPU-hours."]}}